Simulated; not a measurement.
{"formula": "VPd6Ag3", "space_group": "P2_1/m", "property": "Bader charges", "method": {"name": "r²SCAN, with Bader's analysis of the density", "program": "our DFT code", "known_error": "In our tests on over 100 crystals, our DFT code's and VASP's mean charges of an element differed by 0.01 e in the median, and by about 0.3 e at most, in perchlorates, where our DFT code's match a calculation with all the electrons."}, "notes": ["Sites are numbered by element in the order of the structure's list, and are given only where an element's atoms differ by 0.05 e or more.", "A Bader charge is not an oxidation state: in a salt it's usually smaller, and in an alloy it also counts how the atoms share the space.", "Our own script averages the atoms' charges, and gives any maximum of the density on a bond between two like atoms of a non-metal or metalloid to those atoms.", "Electrons between the atoms, as in an electride, count as an atom's unless the density has a maximum there.", "The remaining notes are on the crystal's structure and ground state.", "r²SCAN can give a metal moments that are too large, or that the real one lacks, and can choose the wrong order."], "caution": "The crystal's structure or ground state is in some doubt; see the notes after the results.", "structure": {"cell": {"a": 8.723, "b": 3.99, "c": 8.891, "beta": 91.5}, "sites": [["V", "2e", 0.0589, 0.25, 0.3808], ["Pd", "2e", 0.1304, 0.25, 0.6814], ["Pd", "2e", 0.3405, 0.25, 0.302], ["Pd", "2e", 0.5522, 0.25, 0.8997], ["Pd", "2e", 0.775, 0.25, 0.5055], ["Pd", "2e", 0.8509, 0.25, 0.7998], ["Pd", "2e", 0.9526, 0.25, 0.1068], ["Ag", "2e", 0.2485, 0.25, 0.9947], ["Ag", "2e", 0.4491, 0.25, 0.5981], ["Ag", "2e", 0.652, 0.25, 0.2061]], "relaxed_in": "r²SCAN", "starting_structure": "a calculated one from the Alexandria database"}, "values": {"mean_charges_e": {"V": 1.29, "Pd": -0.27, "Ag": 0.11}, "charges_of_unlike_sites_e": {"Pd1": -0.41, "Pd2": -0.22, "Pd3": -0.14, "Pd4": -0.4, "Pd5": -0.23, "Pd6": -0.21}, "mean_basin_volumes_Å3": {"V": 9.8, "Pd": 16.3, "Ag": 15.7}}, "ground_state": {"method": "r²SCAN", "program": "our DFT code", "energy_above_hull_meV_per_atom": 24, "magnetic_order": "antiferromagnetic"}, "notes_on_the_results": {"notes": ["The remaining notes are on the crystal's structure and ground state.", "A non-collinear magnetic order, of which none was calculated, is likely to be lower.", "In its magnetic order, a distortion shifts atoms by up to 0.04 Å, which is averaged out in the structure that is given."]}, "run_times": {"this_property": ["Our DFT code, r²SCAN single point with Bader charges (40 atoms, 150 k-points, spin-polarised): 16 min on 16 vCPUs (Intel Xeon)."]}}